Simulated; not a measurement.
{"formula": "NaNO2", "space_group": "Imm2", "property": "the volume at which its energy is least, and the bulk modulus", "method": {"name": "AFQMC on the volume, starting from the crystal as relaxed in r²SCAN", "program": "Our DFT code; VASP 6.6.1", "by_quantity": ["volume: AFQMC; in a supercell of 12 atoms, carried to the infinite crystal by the RPA"], "in_general": "Auxiliary-field quantum Monte Carlo (AFQMC), without a constraint, in a supercell of up to 168 electrons, carried to the infinite crystal by Hartree–Fock and the random-phase approximation (RPA). It takes three volumes, without vibrations. For twelve simple crystals its volumes lay 0.9% above the measurements in Goldzak et al. (2022) on average, and r²SCAN's 1.2%. Its bulk moduli missed by 2% (at most 8%), and r²SCAN's by 3%. Our DFT code does the random walk, with harder atomic datasets than a ground state's, at their own cutoff. VASP gives Hartree–Fock and the RPA. Our own scripts choose the supercells, extrapolate in the basis and the k-mesh, and add the parts.", "caveats": ["Our DFT code calculated the energy by auxiliary-field quantum Monte Carlo (AFQMC) at 11.72, 12.96 and 14.32 Å³ per atom, in a supercell of 12 atoms at one k-point, with a basis made from PBEsol's orbitals. VASP carried it to the infinite crystal by the random-phase approximation (RPA) on Hartree–Fock orbitals. The cell's shape changes as it does under a slight pressure in r²SCAN. At each volume, r²SCAN relaxed the atoms.", "The errors are judged from the walk's noise, and from our tests on other crystals against measurements and in larger supercells."]}, "notes": ["Our DFT code calculated the energy by auxiliary-field quantum Monte Carlo (AFQMC) at 11.72, 12.96 and 14.32 Å³ per atom, in a supercell of 12 atoms at one k-point, with a basis made from PBEsol's orbitals. VASP carried it to the infinite crystal by the random-phase approximation (RPA) on Hartree–Fock orbitals. The cell's shape changes as it does under a slight pressure in r²SCAN. At each volume, r²SCAN relaxed the atoms.", "The errors are judged from the walk's noise, and from our tests on other crystals against measurements and in larger supercells. The curve's shape is r²SCAN's: the volume takes only its slope from AFQMC, and the bulk modulus its curvature too."], "values": {"volume_by_AFQMC_in_Å³_per_atom": 12.93, "correction_by_AFQMC_to_the_volume_in_%": -0.2, "bulk_modulus_by_AFQMC_in_GPa": null}, "structure": {"cell": {"a": 3.488, "b": 5.389, "c": 5.514}, "sites": [["Na", "2a", 0, 0, 0], ["N", "2a", 0, 0, 0.4639], ["O", "4d", 0, 0.1959, 0.5875]], "relaxed_in": "r²SCAN", "starting_structure": "a measured one from the Crystallography Open Database"}, "notes_on_the_results": {"notes": ["Volume by AFQMC: 12.93 ± 0.23 Å³ per atom, with the atoms at rest, which is 0.2% smaller than r²SCAN's 12.96. The difference is no more than the error, so it doesn't settle which volume is the larger.", "Bulk modulus by AFQMC: no value, since its error is over 15%. The three energies give 29 ± 6 GPa, which is too unsure to count as a value.", "From the smallest volume to the largest, AFQMC's energy changes by −1 meV per atom, and r²SCAN's by −2. Of AFQMC's, Hartree–Fock gives −29, the RPA's correlation 27 and the walk 1.", "Found in the same way, and set against r²SCAN's, the volume with Hartree–Fock alone is over 5% larger, and with the RPA on Hartree–Fock orbitals it is about the same."], "on_the_method": {"uncertainty_of_the_calculation": {"volume": "0.23 Å³ per atom"}}}, "run_times": {"this_calculation": ["Our DFT code, PBEsol ground state (4 atoms, 80 k-points): 1 s on 4 vCPUs (AMD EPYC).", "Our DFT code, r²SCAN relaxation in a fixed cell, 6 runs (4 atoms, 768 k-points): from 8 s (2 steps) to 27 s (4 steps) on 4 vCPUs, summing to 97 s.", "Our DFT code, free-projection AFQMC energy with its PBEsol orbitals, 3 runs (12 atoms, 1 k-point, 72 correlated electrons, 234 orbitals): from 13 min (statistical error of 1.6 meV per atom) to 20 min (statistical error of 1.3 meV per atom) on 32 vCPUs, summing to 46 min."]}}